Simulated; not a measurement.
{"title": "GeH₄(g) → GeH₃* + H*, at neighbouring atoms of two dimers in one row (bare Ge and bare Ge) on Si(001)-2×1", "sort": "dissociative adsorption", "process": "epitaxy on Si from the vapour, or its doping, pretreatment or contamination", "equation": "GeH₄(g) → GeH₃* + H*", "surface": "Si(001)-2×1: rows of dimers, eight to a cell. It is clean. The site is neighbouring atoms of two dimers in one row (Ge and Ge), which are bare. In the equation, * marks a group on the surface.", "molecules": ["germane"], "series": [{"series": "dissociative adsorption, as the site's atoms change (reaction: GeH₄(g) → GeH₃* + H*; crystal: Si; face: (001)-2×1; cover of the other sites: none; site: neighbouring atoms of two dimers in one row)", "what_changes": "the site's atoms", "here": "at neighbouring atoms of two dimers in one row (bare Ge and bare Ge)"}, {"series": "dissociative adsorption, as the reaction changes (crystal: Si; face: (001)-2×1; cover of the other sites: none; at neighbouring atoms of two dimers in one row (bare Ge and bare Ge))", "what_changes": "the reaction", "here": "GeH₄(g) → GeH₃* + H*"}, {"series": "dissociative adsorption, as the site changes (reaction: GeH₄(g) → GeH₃* + H*; crystal: Si; face: (001)-2×1; cover of the other sites: none; site's atoms: Ge and Ge)", "what_changes": "the site", "here": "at neighbouring atoms of two dimers in one row (bare Ge and bare Ge)"}], "method": {"slab": "The slab has 7 atomic layers, and was built at the bulk's r²SCAN+rVV10 lattice constants. Its lowest two layers are held, as is the underside's ending of H. The top's reconstruction and cover were chosen, and weren't tested against others. For this record DFT relaxed all but the 64 held atoms of the slab's 144 (Ge₂Si₁₁₀H₃₂), in a periodic cell of 15.37 by 15.37 Å at 90° (2.36 nm²) that is 25 Å high.", "dft": "Plane-wave PAW DFT in our DFT code, with a cutoff of 510 eV (around which the plane waves fade out), the single k-point (0.25, 0.25), Gaussian smearing of 0.02 eV and a dipole correction. Each gas is one molecule in a box, at the same cutoff. Structures were converged on r²SCAN+rVV10's own forces, to 0.03 eV/Å unless a doubt says otherwise, by our optimiser, in which a learned potential only chooses the next point. Each energy is then a single point with a search for lower electronic states, magnetic ones included. The values in HSE06-D3(BJ), rev-vdW-DF2 and RPBE are such single points on r²SCAN+rVV10's structures, and not those methods' own minima or saddles. RPBE has no dispersion term, so can put a state that dispersion binds, as it does a large adsorbed molecule, far too high.", "search": "Paths were searched with the potential PET-MAD (PET-MAD-S 1.6, learned from r²SCAN without spin), with D3(BJ) added. From 2 choices of reacting atoms it relaxed 104 poses with the bonds half made, tried to climb from 12 of them to saddles, and drove the bonds from 10 other starts, and found 6 paths, repeats included. One of the lowest paths was then tried in DFT. Each saddle has a negative curvature in DFT, and was followed down on both sides. A lower path, or another reaction altogether, may exist. Any barrier between the gas and the path's start wasn't searched for in DFT.", "zero_point_terms": "They are harmonic, from the vibrations of 12 atoms at and around the reacting bonds, with all the others held. Each is for r²SCAN+rVV10's own states, and needn't suit a method whose value is between others.", "warnings": "The optimiser's points go through the program's interface for dynamics, which can warn of a trajectory's energy whenever the search jumps to an unrelated structure. A real change of electronic state at a given structure shows against its single point, and is then listed as a doubt."}, "known_errors": ["This sort of step missed our check against measurements. Against 3 measured activation energies of hydrides' and HCl's sticking on Si(001) and Ge(001), with zero-point terms added and the lowest of our mechanisms for each, r²SCAN+rVV10 was off by 0.33 eV on average (98% of their mean size), and too low in each. On the same structures the error was 0.26 eV (77%) in HSE06-D3(BJ), 0.21 eV (62%) in rev-vdW-DF2, 0.19 eV (57%) in RPBE. An apparent activation energy of sticking is only a rough measure of the saddle's energy from the gas.", "In 94 random steps of this kind, a second search with two to four times the tries found a path more than 0.1 eV lower, or one with no barrier, in 6, where barriers averaged 1.0 eV. Six slower ones hadn't ended, and neither search can find a mechanism that wasn't among its routes.", "On our structures, mostly of non-metals, VASP's single points repeated 133 of r²SCAN+rVV10's barriers to 0.008 eV on average (1% of their mean size), and 159 reaction energies to 0.012 eV (1%). A finer k-mesh moved such values by under 0.01 eV on average (under 1%), and by 0.17 eV at most.", "Energies are electronic ones, extrapolated to no smearing, with no zero-point, thermal or entropy terms and no spin–orbit coupling. They hold for this slab and coverage, and the slab's size wasn't varied for this case."], "doubts": ["Some of these results are doubtful; see the notes after them."], "reacting_bonds": {"site_and_mechanism": "GeH₃ goes to a surface Ge atom and H to the other", "bonds_to_form": ["Ge145–Ge15", "H146–Ge11"], "bonds_to_break": ["Ge145–H146"]}, "outcome": "One saddle was found on the path.", "values": [{"quantity": "barrier", "definition": "The energy of the saddle less that of the path's start.", "eV": {"r²SCAN+rVV10": 0.55, "HSE06-D3(BJ)": 0.64, "rev-vdW-DF2": 0.56, "RPBE": 0.56}, "agreement": "The slab's 3 methods with dispersion span 0.09 eV, or 16% of r²SCAN+rVV10's value.", "zero_point_term_to_add_eV": {"r²SCAN+rVV10": -0.05}}, {"quantity": "saddle's energy from the gas", "definition": "The energy of the saddle less that of the reactants apart. It's negative where the saddle lies below the gas's level.", "eV": {"r²SCAN+rVV10": 0.17, "HSE06-D3(BJ)": 0.16, "rev-vdW-DF2": 0.22, "RPBE": 0.64}, "agreement": "The slab's 3 methods with dispersion agree on the sign, and span 0.06 eV, or 35% of r²SCAN+rVV10's value. RPBE, without dispersion, has the same sign as r²SCAN+rVV10.", "zero_point_term_to_add_eV": {"r²SCAN+rVV10": -0.03}}, {"quantity": "reverse barrier", "definition": "The energy of the saddle less that of the path's end.", "eV": {"r²SCAN+rVV10": 1.83, "HSE06-D3(BJ)": 1.84, "rev-vdW-DF2": 1.38, "RPBE": 1.42}, "agreement": "The slab's 3 methods with dispersion span 0.46 eV, or 25% of r²SCAN+rVV10's value.", "zero_point_term_to_add_eV": {"r²SCAN+rVV10": -0.07}}, {"quantity": "largest rise", "definition": "Each method's own largest rise from one state to a later one, between the reactants and the products, among the states that it calculated. In r²SCAN+rVV10 it's from the path's start to the saddle.", "eV": {"r²SCAN+rVV10": 0.55, "HSE06-D3(BJ)": 0.64, "rev-vdW-DF2": 0.56, "RPBE": 0.64}, "agreement": "The slab's 3 methods with dispersion span 0.09 eV, or 16% of r²SCAN+rVV10's value.", "zero_point_term_to_add_eV": {"r²SCAN+rVV10": -0.05}}, {"quantity": "adsorption energy", "definition": "The energy of the path's start less that of the reactants apart. It's negative where the gas binds, before it reacts. Only places near the reacting sites were searched.", "eV": {"r²SCAN+rVV10": -0.38, "HSE06-D3(BJ)": -0.49, "rev-vdW-DF2": -0.35, "RPBE": 0.07}, "agreement": "The slab's 3 methods with dispersion agree on the sign, and span 0.14 eV, or 37% of r²SCAN+rVV10's value. RPBE, without dispersion, has the opposite sign to r²SCAN+rVV10.", "zero_point_term_to_add_eV": {"r²SCAN+rVV10": 0.01}}, {"quantity": "reaction energy", "definition": "The energy of the path's end less that of the reactants apart. It's negative where the step releases energy. The product is the minimum in which this path ends, relaxed again from a start with unpaired spins, and may not be the lowest.", "eV": {"r²SCAN+rVV10": -1.66, "HSE06-D3(BJ)": -1.68, "rev-vdW-DF2": -1.17, "RPBE": -0.78}, "agreement": "The slab's 3 methods with dispersion agree on the sign, and span 0.51 eV, or 31% of r²SCAN+rVV10's value. RPBE, without dispersion, has the same sign as r²SCAN+rVV10.", "zero_point_term_to_add_eV": {"r²SCAN+rVV10": 0.04}}], "rate_constants": {"about": "log₁₀ of rates in s⁻¹ over one saddle at one site, by harmonic transition-state theory. Each takes its method's energies, and r²SCAN+rVV10's quantum vibrations of the atoms that the zero-point terms cover, with those under 50 cm⁻¹ raised to that. The spread is that of the methods with dispersion. It isn't the whole error, since tunnelling, other paths, anharmonic motion and the other atoms' entropy are left out. None is given where a barrier is too low for the theory, or from a molecule that the method binds by under 3kT. They haven't been checked against measurements, and aren't rates of growth or etching.", "tables": [{"of": "From the gas over the saddle. It's for a free site and an ideal gas at 1 Torr, and holds while adsorbed molecules mostly desorb again. None is given where they would mostly fill the site.", "rates": [{"celsius": 400, "log10_per_second": {"r²SCAN+rVV10": 1.4, "HSE06-D3(BJ)": 1.5, "rev-vdW-DF2": 1.0, "RPBE": -2.1}, "spread_in_decades": 0.5}, {"celsius": 600, "log10_per_second": {"r²SCAN+rVV10": 1.8, "HSE06-D3(BJ)": 1.9, "rev-vdW-DF2": 1.5, "RPBE": -0.9}, "spread_in_decades": 0.4}, {"celsius": 800, "log10_per_second": {"r²SCAN+rVV10": 2.1, "HSE06-D3(BJ)": 2.1, "rev-vdW-DF2": 1.9, "RPBE": -0.1}, "spread_in_decades": 0.2}, {"celsius": 1000, "log10_per_second": {"r²SCAN+rVV10": 2.3, "HSE06-D3(BJ)": 2.4, "rev-vdW-DF2": 2.1, "RPBE": 0.5}, "spread_in_decades": 0.3}]}, {"of": "From the path's start over the saddle. The molecule can desorb instead, so this doesn't rank gases by how readily they react.", "rates": [{"celsius": 400, "log10_per_second": {"r²SCAN+rVV10": 8.0, "HSE06-D3(BJ)": 7.3, "rev-vdW-DF2": 7.9, "RPBE": null}, "spread_in_decades": 0.7}, {"celsius": 600, "log10_per_second": {"r²SCAN+rVV10": 8.8, "HSE06-D3(BJ)": 8.3, "rev-vdW-DF2": 8.8, "RPBE": null}, "spread_in_decades": 0.5}, {"celsius": 800, "log10_per_second": {"r²SCAN+rVV10": 9.4, "HSE06-D3(BJ)": 9.0, "rev-vdW-DF2": 9.3, "RPBE": null}, "spread_in_decades": 0.4}, {"celsius": 1000, "log10_per_second": {"r²SCAN+rVV10": 9.8, "HSE06-D3(BJ)": 9.4, "rev-vdW-DF2": 9.7, "RPBE": null}, "spread_in_decades": 0.4}]}, {"of": "Backwards from the path's end over the saddle.", "rates": [{"celsius": 400, "log10_per_second": {"r²SCAN+rVV10": -0.5, "HSE06-D3(BJ)": -0.6, "rev-vdW-DF2": 2.8, "RPBE": 2.6}, "spread_in_decades": 3.4}, {"celsius": 600, "log10_per_second": {"r²SCAN+rVV10": 2.6, "HSE06-D3(BJ)": 2.5, "rev-vdW-DF2": 5.1, "RPBE": 4.9}, "spread_in_decades": 2.6}, {"celsius": 800, "log10_per_second": {"r²SCAN+rVV10": 4.5, "HSE06-D3(BJ)": 4.4, "rev-vdW-DF2": 6.6, "RPBE": 6.4}, "spread_in_decades": 2.2}, {"celsius": 1000, "log10_per_second": {"r²SCAN+rVV10": 5.8, "HSE06-D3(BJ)": 5.8, "rev-vdW-DF2": 7.6, "RPBE": 7.4}, "spread_in_decades": 1.8}]}]}, "notes": ["HSE06-D3(BJ)'s values are less sure, since the program warned of the surface before the step, the path's start, the saddle and the path's end (dispersion reference change)."], "states": {"about": "All of these are r²SCAN+rVV10's, unless a key names another method. An atom's number is its place in the cell, and a bonded neighbour is any atom within about 1.3 times the sum of the covalent radii, which at a saddle can be a mere contact. Energies count from the surface before the step, with any arriving gas far away. An imaginary wavenumber is from DFT's curvature along a direction that the optimiser's model gave, so its size is a lower limit. Stiff vibrations are the harmonic ones above 1300 cm⁻¹, of the atoms around the reacting bonds alone. Bader's charges are left out where their basins were doubtful, and on a slab with covalent bonds between like atoms, where their signs can mislead. Löwdin's are on another scale, and are too positive by the electrons that their orbitals miss, as their mean shows. Atoms' moments are Hirshfeld's. A slab's gap and edges are those of the whole thin slab at its k-points, surface states and underside included, so they aren't the material's own. Those points omit Γ, so they can overstate even the slab's gap, and serve only to compare states. Where a molecule has no bound empty level, its LUMO is a state of its box. The dipole is the whole cell's, and is positive where its positive end is on top.", "in_order": [{"state": "the surface before the step", "is": "a minimum", "bonded_neighbours_Å": {"Ge11": "Si27 2.38, Si23 2.38, Si12 2.41", "Ge15": "Si16 2.45, Si27 2.46, Si31 2.46"}, "loewdin_charges_e": {"Ge11": 0.17, "Ge15": -0.16, "mean of all atoms": 0.04}, "gap_eV": {"r²SCAN+rVV10": 0.61, "HSE06-D3(BJ)": 0.99}, "band_edges_from_the_vacuum_eV": {"r²SCAN+rVV10": {"highest_filled": -5.33, "lowest_empty": -4.73}, "HSE06-D3(BJ)": {"highest_filled": -5.49, "lowest_empty": -4.51}}, "dipole_e_Å": -0.3}, {"state": "the arriving gas", "is": "a molecule of GeH₄", "lengths_Å": {"Ge145–H146": 1.52}, "stiff_vibrations_per_cm": [2165, 2175, 2176, 2176], "bonded_neighbours_Å": {"Ge145": "H146 1.52, H149 1.52, H148 1.52, H147 1.52", "H146": "Ge145 1.52"}, "loewdin_charges_e": {"Ge145": 0.39, "H146": -0.04, "mean of all atoms": 0.04}, "homo_lumo_gap_eV": {"r²SCAN+rVV10": 8.5, "HSE06-D3(BJ)": 8.66}}, {"state": "the path's start", "is": "a minimum", "energy_eV": -0.38, "lengths_Å": {"Ge145–Ge15": 4.29, "H146–Ge11": 1.94, "Ge145–H146": 1.58}, "stiff_vibrations_per_cm": [1839, 2168, 2196, 2201], "bonded_neighbours_Å": {"Ge11": "H146 1.94, Si27 2.39, Si23 2.40, Si12 2.46", "Ge15": "Si16 2.44, Si27 2.46, Si31 2.46", "Ge145": "H147 1.51, H148 1.52, H149 1.52, H146 1.58", "H146": "Ge145 1.58, Ge11 1.94"}, "loewdin_charges_e": {"Ge11": 0.15, "Ge15": -0.2, "Ge145": 0.49, "H146": -0.07, "mean of all atoms": 0.04}, "gap_eV": {"r²SCAN+rVV10": 0.62, "HSE06-D3(BJ)": 1.0}, "dipole_e_Å": 0.02}, {"state": "the saddle", "is": "a saddle", "energy_eV": 0.17, "lengths_Å": {"Ge145–Ge15": 2.93, "H146–Ge11": 1.76, "Ge145–H146": 1.8}, "angles_deg": {"H146–Ge145–Ge15": 73, "Ge145–H146–Ge11": 166}, "imaginary_wavenumber_per_cm": 298, "stiff_vibrations_per_cm": [2080, 2105, 2138], "bonded_neighbours_Å": {"Ge11": "H146 1.76, Si27 2.38, Si23 2.43, Si12 2.50", "Ge15": "Si27 2.39, Si16 2.43, Si31 2.45, Ge145 2.93", "Ge145": "H147 1.53, H149 1.53, H148 1.54, H146 1.80, Ge15 2.93", "H146": "Ge11 1.76, Ge145 1.80"}, "loewdin_charges_e": {"Ge11": 0.09, "Ge15": -0.13, "Ge145": 0.39, "H146": -0.06, "mean of all atoms": 0.04}, "gap_eV": {"r²SCAN+rVV10": 0.59, "HSE06-D3(BJ)": 0.96}, "dipole_e_Å": -0.16}, {"state": "the path's end", "is": "a minimum", "energy_eV": -1.66, "lengths_Å": {"Ge145–Ge15": 2.41, "H146–Ge11": 1.53, "Ge145–H146": 4.06}, "stiff_vibrations_per_cm": [2068, 2110, 2135, 2147], "bonded_neighbours_Å": {"Ge11": "H146 1.53, Si27 2.39, Si23 2.39, Si12 2.45", "Ge15": "Si31 2.40, Si27 2.40, Si16 2.44, Ge145 2.41", "Ge145": "H148 1.52, H149 1.52, H147 1.53, Ge15 2.41", "H146": "Ge11 1.53"}, "loewdin_charges_e": {"Ge11": 0.04, "Ge15": -0.05, "Ge145": 0.3, "H146": -0.01, "mean of all atoms": 0.04}, "moments_muB": {"cell": 0.0, "Si16": -0.56, "Si12": 0.56}, "gap_eV": {"r²SCAN+rVV10": 0.58, "HSE06-D3(BJ)": 0.95}, "dipole_e_Å": -0.16}]}, "structures": {"about": "Positions in Å of the reacting groups and the atoms that hold them, with the vacuum along +z. The slab is periodic in its plane, so two bonded atoms may be printed a cell apart. The minima and saddles are r²SCAN+rVV10's.", "the path's start": "Ge11 8.62 7.69 14.70; Si12 11.00 7.70 15.33; Ge15 8.29 11.53 15.39; Si16 10.58 11.52 14.55; Si23 7.80 5.63 13.78; Si27 7.80 9.74 13.78; Si31 7.79 13.35 13.81; Ge145 6.72 8.10 17.44; H146 7.91 7.66 16.50; H147 5.90 9.10 16.65; H148 5.96 6.82 17.73; H149 7.38 8.69 18.66", "the saddle": "Ge11 8.55 7.79 14.87; Si12 11.00 7.72 15.33; Ge15 8.31 11.38 15.15; Si16 10.66 11.48 14.53; Si23 7.79 5.70 13.88; Si27 7.81 9.64 13.59; Si31 7.75 13.37 13.84; Ge145 7.22 9.85 17.41; H146 7.98 8.67 16.28; H147 5.83 10.09 16.84; H148 7.17 8.65 18.36; H149 7.72 11.01 18.27", "the path's end": "Ge11 8.35 7.66 15.02; Si12 10.79 7.69 14.96; Ge15 8.41 11.54 15.04; Si16 10.85 11.56 14.94; Si23 7.80 5.68 13.80; Si27 7.78 9.61 13.76; Si31 7.78 13.45 13.73; Ge145 7.39 11.64 17.23; H146 7.83 7.68 16.46; H147 5.87 11.54 17.05; H148 7.87 10.50 18.11; H149 7.72 12.98 17.88"}, "notes_on_the_results": {"doubts": ["A further relaxation, which began with an unpaired electron on each lone dangling bond, lowered the path's end by 0.17 eV in r²SCAN+rVV10, and the values use that form. The way to it wasn't calculated, and any other state with two such bonds may be too high by about as much."]}, "run_times": ["relaxations with the learned potential PET-MAD and D3(BJ) (144 atoms): 35 s on 8 vCPUs (Intel Xeon).", "r²SCAN+rVV10 relaxation in our DFT code, with the learned potential PET-MAD choosing the steps, 6 runs (144 to 151 atoms): 72 to 236 s each on 16 vCPUs (AMD EPYC, Intel Xeon).", "r²SCAN+rVV10 single point in our DFT code, with a search for lower electronic states, 8 runs (144 to 149 atoms): 112 to 223 s each on 16 vCPUs (AMD EPYC).", "search for the step's paths with the learned potential PET-MAD and D3(BJ) (149 atoms): 2,245 s on 16 vCPUs (AMD EPYC).", "r²SCAN+rVV10 relaxation of a molecule in our DFT code, with the learned potential PET-MAD choosing the steps (5 atoms): 18 s on 8 vCPUs (AMD EPYC).", "r²SCAN+rVV10 single point of a molecule in our DFT code, with a search for lower electronic states (5 atoms): 19 s on 8 vCPUs (AMD EPYC).", "r²SCAN+rVV10 search for saddles and their ends in our DFT code, with the learned potential PET-MAD choosing the steps (149 atoms): 534 s on 16 vCPUs (AMD EPYC).", "rev-vdW-DF2 single point of a molecule in our DFT code, with a search for lower electronic states (5 atoms): 11 s on 8 vCPUs (AMD EPYC).", "RPBE single point of a molecule in our DFT code, with a search for lower electronic states (5 atoms): 6 s on 8 vCPUs (AMD EPYC).", "HSE06-D3(BJ) single point of a molecule in our DFT code, with a search for lower electronic states (5 atoms): 16 s on 8 vCPUs (AMD EPYC).", "rev-vdW-DF2 single point in our DFT code, with a search for lower electronic states (144 atoms): 73 s on 16 vCPUs (AMD EPYC).", "RPBE single point in our DFT code, with a search for lower electronic states (144 atoms): 47 s on 16 vCPUs (AMD EPYC).", "HSE06-D3(BJ) single point in our DFT code, with a search for lower electronic states (144 atoms): 20 s on one H200.", "rev-vdW-DF2 single points on 3 structures in our DFT code, with a search for lower electronic states (149 atoms): 250 s on 16 vCPUs (AMD EPYC).", "RPBE single points on 3 structures in our DFT code, with a search for lower electronic states (149 atoms): 283 s on 16 vCPUs (AMD EPYC).", "HSE06-D3(BJ) single points on 3 structures in our DFT code, with a search for lower electronic states (149 atoms): 4,838 s on 16 vCPUs (AMD EPYC 9755).", "r²SCAN+rVV10 force constants by finite differences in our DFT code, 4 runs (144 to 149 atoms): 375 to 4,513 s each on 16 vCPUs (AMD EPYC, Intel Xeon).", "r²SCAN+rVV10 force constants by finite differences in our DFT code (5 atoms): 53 s on 8 vCPUs (AMD EPYC)."]}